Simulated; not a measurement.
{"formula": "K8Co3O8", "space_group": "C2/m", "property": "Bader charges", "method": {"name": "r²SCAN+U (U = 2.3 eV on Co), with Bader's analysis of the density", "program": "our DFT code", "known_error": "In our tests on over 100 crystals, our DFT code's and VASP's mean charges of an element differed by 0.01 e in the median, and by about 0.3 e at most, in perchlorates, where our DFT code's match a calculation with all the electrons."}, "notes": ["Sites are numbered by element in the order of the structure's list, and are given only where an element's atoms differ by 0.05 e or more.", "A Bader charge is not an oxidation state: in a salt it's usually smaller, and in an alloy it also counts how the atoms share the space.", "Our own script averages the atoms' charges, and gives any maximum of the density on a bond between two like atoms of a non-metal or metalloid to those atoms.", "The remaining notes are on the crystal's structure and ground state.", "In our tests on oxides, the gap in r²SCAN with a U missed measured ones by 0.5 eV on average, and was about as often too wide as too narrow.", "r²SCAN+U can choose the wrong magnetic order, or give one to a crystal that really has none."], "caution": "The crystal's structure or ground state is in some doubt; see the notes after the results.", "values": {"mean_charges_e": {"K": 0.83, "Co": 1.12, "O": -1.25}, "charges_of_unlike_sites_e": {"Co1": 0.81, "Co2": 1.28}, "mean_basin_volumes_Å3": {"K": 21.2, "Co": 20.0, "O": 19.6}}, "structure": {"cell": {"a": 19.334, "b": 5.403, "c": 7.825, "beta": 107.47}, "sites": [["K", "4i", 0.1034, 0, 0.4486], ["K", "4i", 0.1708, 0, 0.9656], ["K", "4i", 0.305, 0, 0.708], ["K", "4i", 0.4712, 0, 0.2617], ["Co", "2a", 0, 0, 0], ["Co", "4i", 0.3117, 0, 0.302], ["O", "4i", 0.0229, 0, 0.8047], ["O", "4i", 0.224, 0, 0.3278], ["O", "4i", 0.3221, 0, 0.0856], ["O", "4i", 0.3905, 0, 0.4913]], "relaxed_in": "r²SCAN+U (U = 2.3 eV on Co)", "starting_structure": "a calculated one from the Alexandria database"}, "ground_state": {"method": "r²SCAN+U", "program": "our DFT code", "energy_above_hull_meV_per_atom": 21, "magnetic_order": "ferromagnetic", "kind_of_order_is_decided_in_this_method": false}, "notes_on_the_results": {"notes": ["The remaining notes are on the crystal's structure and ground state.", "The lowest calculated mixture of competing phases rests on the fitted energy of Co, with which that metal's compounds are usually off by 0.1 eV for each of its atoms, and seldom by over 0.3. Alloys and other metal-rich compounds of Co are left out in r²SCAN+U, and one of them might lower the mixture.", "The magnetic order is undecided, since the lowest states are too close to rank with confidence."]}, "run_times": {"this_property": ["Our DFT code, r²SCAN+U single point with Bader charges (19 atoms, 160 k-points, spin-polarised): 48 s on 16 vCPUs (AMD EPYC)."]}}